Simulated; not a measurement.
{"material": "amorphous B₅₆Al₁₈Mg₁₈Si₈ oxide", "nominal_atomic_percent": {"Al": 7.35, "B": 22.86, "Mg": 7.35, "O": 59.18, "Si": 3.27}, "how_its_cells_were_made": "The learned potential PET-MAD-S 1.6 cooled 6 melts of about 99 atoms (starting temperature 2800 to 3400 K) at 78 to 94 K/ps, with its pressure corrected to DFT's, to 45% of their starting temperature, and then to 300 K in a few ps. VASP, in r²SCAN+rVV10 without spin, then relaxed each glass's atoms and volume at 0 K. Springs kept the hot anions from pairing. So fast a quench leaves more disorder than a real glass has, and the composition may really crystallise or unmix.", "caution": "Some of these results are doubtful; see the notes after them.", "cells": 6, "density": {"method": "The volume that VASP's r²SCAN+rVV10 gave after the learned potential's quench.", "known_error": "It was 4% from the measured density (root mean square) in 45 oxide glasses and dense films.", "g_per_cm3": 2.43}, "thermal_conductivity": {"method": "Calculated by the harmonic theory of Allen and Feldman, in r²SCAN+rVV10 without spin, by our plane-wave PAW DFT code. That relaxed each cell's atoms again at its volume, to 0.003 eV/Å, and found its force constants by perturbation theory, at 500 eV and Γ. They were interpolated to 4×4×4 wavevectors, with the long-ranged forces of the Born charges. A mode's diffusivity sums its couplings to the others by the heat flux, and we gave that sum's delta function a Gaussian's standard deviation of 1.7 to 1.8 meV, which is four spacings of the lower half of the modes. The modes have Bose–Einstein statistics, and the structure is frozen at every temperature. Anharmonicity, the long free paths of sound waves, any electrons' heat and a film's interfaces are left out.", "known_error": "It usually reads low, and it failed its check on films. For about 55 bulk oxide glasses at room temperature, it gave a median 0.8 of the measured value, and 0.65 to 1.1 for eight in ten. About a quarter of those were measured as diffusivities, which we multiplied by our own heat capacities. For 19 oxide and nitride films the median was 0.8 too, but that range was 0.5 to 1.6, and it predicted the changes between one laboratory's films no better than assuming none. In–Zn and In–Ga–Zn oxides read 0.45 to 0.75, and no oxide of Hf or Zr could be checked. Other temperatures are nearly unchecked, and the cold values can be much lower still, as Si₃N₄'s was at 100 K.", "numerical_tests": "In tests on three to fourteen oxide cells each, other k-points, a higher cutoff or HSE06 moved the value at 300 K by under 2%. Twice the atoms moved Al₂O₃'s by 2%, and SiO₂'s by −1 ± 8%. VASP's force constants, with our own sum, agreed within 3% in two cells.", "cautions": ["Some of these results are doubtful; see the notes after them."], "at_300_k_w_per_m_k": 0.853, "its_standard_error_over_the_cells": 0.02, "by_cell_at_300_k_w_per_m_k": {"1": 0.812, "2": 0.887, "3": 0.889, "4": 0.855, "5": 0.766, "6": 0.911}, "thermal_diffusivity_at_300_k_mm2_per_s": 0.411, "by_temperature_w_per_m_k": {"100 K": 0.416, "150 K": 0.583, "200 K": 0.702, "250 K": 0.788, "300 K": 0.853, "400 K": 0.944, "500 K": 1.0, "600 K": 1.04}, "notes_on_the_results": {"cautions": ["In cell 4, some interpolated modes away from Γ are imaginary, and are left out."]}}, "minimum_thermal_conductivity": {"method": "Cahill and Pohl's formula, for comparison, with the speeds of sound from Voigt's averages of VASP's r²SCAN+rVV10 elastic constants. For those a learned potential proposed how the ions follow a strain.", "known_error": "For about 75 oxides and nitrides, the value at 300 K was a median 1.0 times the measured one, and 0.7 to 1.6 for eight in ten. Such cells' Young's moduli average about a fifth under the measured ones, so the speeds are probably a tenth low.", "longitudinal_and_transverse_speeds_km_per_s": [5.87, 3.32], "at_300_k_w_per_m_k": 1.2, "at_high_temperature_w_per_m_k": 1.4}, "thermodynamics": {"method": "Our harmonic sums over the same r²SCAN+rVV10 modes of our DFT code, at constant volume.", "known_error": "They weren't checked against measurements. They leave out anharmonicity, expansion, the glass transition and the configurational entropy.", "heat_capacity_j_per_g_k": {"100 K": 0.298, "150 K": 0.47, "200 K": 0.619, "250 K": 0.747, "300 K": 0.854, "400 K": 1.02, "500 K": 1.14, "600 K": 1.22}, "vibrational_entropy_at_300_k_j_per_k_and_mole_of_atoms": 13.2, "zero_point_energy_mev_per_atom": 112.0}, "vibrations": {"method": "Our sums over the same harmonic r²SCAN+rVV10 modes and Allen–Feldman diffusivities of our DFT code, with the cells pooled. A participation ratio is 1 where all atoms share a mode's energy equally.", "known_error": "They weren't checked against measurements. In four cells of various glasses, VASP's wavenumbers agreed within about 5 cm⁻¹ (root mean square). So small a cell describes the lowest band poorly, and overstates a localised mode's participation ratio.", "columns": ["per cent of the modes", "their mean diffusivity in mm²/s", "per cent of the conductivity at 300 K", "their mean participation ratio at Γ", "per cent of the infrared intensity at Γ, by the Born charges of every cell"], "by_wavenumber_per_cm": {"0 to 100": [4.9, 0.801, 16.7, 0.38, 0.2], "100 to 200": [11.9, 0.568, 27.6, 0.4, 1.0], "200 to 300": [11.9, 0.466, 21.1, 0.38, 2.2], "300 to 400": [10.2, 0.387, 13.5, 0.38, 3.6], "400 to 500": [9.0, 0.324, 8.7, 0.38, 4.5], "500 to 600": [7.9, 0.237, 4.7, 0.34, 5.3], "600 to 700": [9.5, 0.177, 3.4, 0.27, 6.9], "700 to 800": [7.3, 0.175, 2.1, 0.27, 6.7], "800 to 900": [4.4, 0.135, 0.8, 0.18, 5.9], "900 to 1000": [3.8, 0.121, 0.4, 0.16, 5.4], "1000 to 1100": [4.2, 0.097, 0.3, 0.14, 7.5], "1100 to 1200": [2.9, 0.13, 0.2, 0.1, 10.9], "1200 to 1300": [3.3, 0.184, 0.2, 0.11, 11.4], "1300 to 1400": [2.9, 0.153, 0.1, 0.09, 9.3], "1400 to 1500": [3.5, 0.203, 0.1, 0.1, 10.7], "1500 to 1600": [2.0, 0.229, 0.1, 0.08, 7.9], "1600 to 1700": [0.2, 0.149, 0.0, 0.04, 0.4], "2000 to 2100": [0.1, 0.013, 0.0, 0.02, 0.3]}}, "dielectric_response": {"method": "Perturbation theory in r²SCAN+rVV10 by our DFT code, on a shifted 2×2×2 mesh, with the ions' part from the harmonic modes at Γ. One soft mode can dominate that part in a cell, so these are medians over every cell.", "known_error": "These weren't themselves checked against measurements. In 356 oxide cells both constants were a median 2% above those of a method in VASP, whose static constant erred by about 25% against measured oxides. That one was 1.6 to 1.8 times too high for five of nine films with much La or Zr, and only 0.4 to 0.6 of the four highest measured constants, those of Nb₂O₅, SrTa₂O₆, LaLuO₃ and a bismuth borate.", "electronic_dielectric_constant": 2.42, "static_dielectric_constant": 5.73, "mean_born_charges_e": {"Al": 2.78, "B": 2.19, "Mg": 2.06, "O": -1.62, "Si": 3.14}}, "notes_on_the_results": {"caution": ["In these cells, as last relaxed in r²SCAN+rVV10 by our DFT code, boron has only two neighbours within 2 Å at 1 of 136 sites. The learned potential's fast quench often leaves such atoms, which a real glass needn't have. In r²SCAN+rVV10, cells with them typically have a harmonic mode at 1,800 to 2,100 cm⁻¹, which cells without them lack."]}, "run_times": ["r²SCAN+rVV10 relaxation, perturbation theory with a field and Allen–Feldman sums in our DFT code, 6 runs (98 to 101 atoms): 269 to 358 s each on 16 vCPUs (AMD EPYC)."]}